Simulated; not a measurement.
{"formula": "Re2OBr8", "space_group": "P-1", "property": "relaxed structure and formation energy", "method": {"name": "r²SCAN+rVV10", "program": "dft", "known_error": "On crystals of molecules or chains in our tests, it missed measured formation enthalpies by 0.07 eV per atom and volumes by 3% on average. Its competing phases and elements may have used any of our builds. Put on one zero, their energies agreed within 0.13 meV per atom in nine of ten, but about one magnetic run in fifty ended in another state."}, "notes": ["The values with spin–orbit coupling rest on a further run, with no atom moved and the spins started along c. All the others leave it out.", "The hull is built from a list of measured and predicted phases of these elements, in the same method. Most of those were relaxed by a learned potential and then loosely by DFT, which in a few left the potential's cell as it was.", "In our tests the cohesive energies of 22 transition metals missed by 0.4 eV per atom on average, and a compound carries its elements' errors in proportion.", "A label such as Br1 counts that element's sites, in the structure's order.", "The formation energy is relative to hcp Re, O₂ molecules and solid Br₂.", "Its two gaps alone don't show whether spin–orbit coupling has inverted the bands.", "Without a U, r²SCAN+rVV10 can turn an insulating oxide or halide with moments into a metal.", "The magnetic orders were compared without spin–orbit coupling, which is strong on Re, and can change which is lowest.", "r²SCAN+rVV10 can give a metal moments that are too large, or that the real one lacks, and can choose the wrong order."], "caution": "Some of these results are doubtful; see the notes after them.", "structure": {"cell": {"a": 6.713, "b": 6.866, "c": 7.303, "alpha": 74.03, "beta": 73.9, "gamma": 84.94}, "sites": [["Re", "2i", 0.0877, 0.2614, 0.9067], ["O", "1a", 0, 0, 0], ["Br", "2i", 0.1706, 0.6541, 0.2803], ["Br", "2i", 0.1911, 0.6356, 0.802], ["Br", "2i", 0.3203, 0.184, 0.1212], ["Br", "2i", 0.3563, 0.2076, 0.6222]], "relaxed_in": "r²SCAN+rVV10", "before_relaxation": {"source": "a calculated one from the Alexandria database", "space_group": "C2/m", "cell": {"a": 8.816, "b": 12.255, "c": 7.039, "beta": 96}, "sites": [["Re", "4i", 0.0868, 0, 0.249], ["O", "2a", 0, 0, 0], ["Br", "4i", 0.1815, 0, 0.6156], ["Br", "4i", 0.3537, 0, 0.1832], ["Br", "8j", 0.0781, 0.1999, 0.2683]]}}, "values": {"formation_energy_eV_per_atom": -0.517, "energy_above_hull_meV_per_atom": 28, "cohesive_energy_eV_per_atom": 3.31, "band_gap_eV": 0.0, "states_at_fermi_level_per_eV_per_atom": 0.2, "unenhanced_sommerfeld_coefficient_mJ_per_K2_per_mol_of_atoms": 0.47, "density_g_per_cm3": 5.49, "volume_Å3_per_atom": 28.26, "magnetic_order": "antiferromagnetic", "kind_of_order_is_decided_in_this_method": true, "net_moment_μB_per_formula_unit": 0.0, "formation_energy_with_spin_orbit_eV_per_atom": -0.514, "band_gap_with_spin_orbit_eV": 0.13, "dimensions_of_bonding": 1, "is_polar": false, "nearest_neighbours_Å": {"Re–O": 1.82, "Re–Br": 2.43}, "neighbours": {"Re": "1 O at 1.82 Å and 5 Br at 2.43 to 2.63 Å [ReOBr₅ octahedron, angles 84 to 96°]", "O": "2 Re at 1.82 Å (180° apart)", "Br1": "1 Re at 2.43 Å", "Br2": "2 Re at 2.57 and 2.63 Å (96° apart)", "Br3": "1 Re at 2.43 Å", "Br4": "1 Re at 2.44 Å"}, "shortest_distances_of_other_pairs_Å": {"Re–Re": 3.65}, "lowest_mixture_of_other_formulas": [{"formula": "ReOBr4", "space_group": "I4/m", "share_of_atoms": 0.545, "formation_energy_eV_per_atom": -0.673, "structure_is_by_analogy": true}, {"formula": "ReBr4", "space_group": "P2/c", "share_of_atoms": 0.455, "formation_energy_eV_per_atom": -0.393, "structure_is_by_analogy": true}], "energy_above_that_mixture_meV_per_atom": 28}, "notes_on_the_results": {"notes": ["DFT reaches this structure both by itself and after a learned potential has taken the relaxation's first steps. No distortion of lower symmetry was looked for, except any that an order of spins or orbitals brings, so the crystal may be unstable against one.", "The states at the Fermi level are averaged over about 0.1 eV. Its bands overlap so little that this average may be what gives it most of them, so they and the Sommerfeld coefficient are only rough.", "The crystal's relaxation began in space group C2/m with 11 atoms in the primitive cell, and didn't keep that symmetry.", "Through its 1 O and 5 Br, Re shares an edge with 1 Re, and a corner with 1 Re (Re–O–Re 180°).", "The strongest bonds, judged by their lengths, form chains, and the shortest contact between those is Br–Br at 3.61 Å.", "Another structure of this formula, one from Alexandria in space group C2/m, lies 8 meV per atom above the crystal.", "The pattern of the opposed spins is in doubt, since the order that was lowest in rougher runs seems to lack a change of structure by which the ground state gained.", "Any gap is under 0.05 eV, as the valence and conduction bands touch or nearly do."]}, "run_times": {"relaxation_and_ground_state": ["The learned potential PET-MAD, first guess at the structure, which DFT may not use (11 atoms): 11 s on 4 vCPUs (AMD EPYC).", "r²SCAN+rVV10 single point, 3 runs (11 atoms): from 16 s (80 k-points, light settings) to 22 s (30 k-points, spin-polarised) on 4 vCPUs (Intel Xeon), summing to 57 s.", "r²SCAN+rVV10 single point, 36 runs (spin-polarised, light settings): from 4 s (11 atoms, 96 k-points) to 34 s (22 atoms, 40 k-points) on 16 vCPUs, summing to 7.2 min.", "r²SCAN+rVV10 relaxation, 19 runs (spin-polarised): from 12 s (11 atoms, 288 k-points, 2 steps) to 3.0 min (22 atoms, 84 k-points, 11 steps) on 16 vCPUs, summing to 19 min.", "r²SCAN+rVV10 single point with band energies, 2 runs (22 atoms, 144 k-points, spin-polarised): 63 s (bands at 45 k-points) and 2.1 min (bands at 243 k-points) on 16 vCPUs (Intel Xeon).", "r²SCAN+rVV10 single point with density of states (22 atoms, 36 k-points, 288-point k-mesh for the density of states, spin-polarised): 46 s on 16 vCPUs (AMD EPYC).", "r²SCAN+rVV10+SOC single point with density of states (22 atoms, 36 k-points, 288-point k-mesh for the density of states): 27 min on 16 vCPUs (Intel Xeon).", "r²SCAN+rVV10+SOC single point with band energies, 2 runs (22 atoms, 36 k-points): 44 s (bands at 16 k-points) and 53 s (with a search for the band edges over many further k-points) on 16 vCPUs (AMD EPYC).", "Together these used 16 vCPU-hours."]}}